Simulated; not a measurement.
{"formula": "Li5V2N5", "space_group": "C2/m", "property": "lattice thermal conductivity", "of": {"temperature_K": 300}, "method": {"name": "harmonic phonons by finite displacements in r²SCAN", "program": "Our DFT code for the forces and phonopy 4.13 for the interpolation, with our own scripts for the force constants and sums", "known_error": "In our tests of r²SCAN, 11 of 136 crystals with a measured structure had an imaginary mode, and in 7 crystals whose lowest mode was at 20i to 73i cm⁻¹, VASP's lay within 9 cm⁻¹ of it."}, "notes": ["Wavevectors q are in the reciprocal axes of the conventional cell.", "The remaining notes are on the crystal's structure and ground state.", "The gap in r²SCAN is typically 20 to 30% too narrow, by our tests."], "caution": "Some of these results are doubtful; see the notes after them.", "values": {"conductivity_W_per_m_K": null}, "structure": {"cell": {"a": 9.901, "b": 3.042, "c": 8.229, "beta": 108.44}, "sites": [["Li", "2a", 0, 0, 0], ["Li", "4i", 0.1579, 0, 0.5648], ["Li", "4i", 0.2436, 0, 0.8814], ["V", "4i", 0.46, 0, 0.7057], ["N", "2d", 0, 0.5, 0.5], ["N", "4i", 0.149, 0, 0.2983], ["N", "4i", 0.3951, 0, 0.1176]], "relaxed_in": "r²SCAN", "starting_structure": "a calculated one from the Alexandria database"}, "ground_state": {"method": "r²SCAN", "program": "our DFT code", "energy_above_hull_meV_per_atom": 45, "magnetic_order": "none"}, "notes_on_the_results": {"notes": ["No conductivity was calculated, since the Boltzmann equation needs every phonon to be real.", "There are imaginary modes at 4 of the 14 wavevectors that were calculated. The lowest calculated mode is 70i cm⁻¹ at q = (1, 0, 1/2). It has 47% of its kinetic energy on V, 34% on N and 19% on Li, and moves the atoms mostly along b. Li moves furthest. So the crystal would distort at 0 K, unless zero-point motion prevents it. Heat can make such a structure stable, which harmonic phonons can't show."]}, "run_times": {"this_property": ["Our DFT code, r²SCAN single point, 223 runs: from 8 s (12 atoms, 256 k-points) to 2.0 min (48 atoms, 64 k-points) on 16 vCPUs (Intel Xeon), summing to 2.3 h.", "Our DFT code, r²SCAN DFPT permittivity and Born charges with their ground state (12 atoms, 120 k-points, further k-points of its own for the field's response): 11 s on 16 vCPUs (Intel Xeon).", "phonopy, phonon spectrum and thermal properties from given force constants (12 atoms): 21 s on 4 vCPUs (Intel Xeon).", "phonopy, phonon density of states from given force constants (12 atoms): 9 s on 4 vCPUs (Intel Xeon).", "Together these used 36 vCPU-hours."]}}